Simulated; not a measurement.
{"formula": "Li5IrO6", "space_group": "C2/m", "property": "electric field gradients and quadrupole couplings", "method": {"name": "r²SCAN", "program": "dft", "known_error": "These runs use the DFT code's usual PAW data, as the ground state did."}, "notes": ["The gradients are for atoms at rest. Vzz is the tensor's principal value of largest size. A coupling is the size of eQVzz/h, for the isotope's tabulated quadrupole moment Q (Stone, IAEA, INDC(NDS)-0833, 2021). A site's number counts its element's sites in the structure's order.", "Spin–orbit coupling is left out, which can move the gradients at and beside Ir. In our tests it moved some heavy elements' by next to nothing, and Bi's in Bi₂Se₃ by over half.", "The gradients are those of the magnetic state, whose order, uneven filling of the orbitals or slight distortion can give a site a gradient or an asymmetry that the structure's symmetry forbids. Where it makes a site's atoms differ, the largest is given. An NQR line leaves out the hyperfine field of that order, which would split it.", "The gradient at Ir depends on how its open d shell is filled, which spin–orbit coupling, left out here, can change. In our tests on four salts of Fe with nearly degenerate d orbitals, the splittings were mostly 1.6 to 3 times too large.", "The remaining notes are on the crystal's structure and ground state.", "Without a U, r²SCAN can turn an insulating oxide or halide with moments into a metal.", "The magnetic orders were compared without spin–orbit coupling, which is strong on Ir, and can change which is lowest.", "r²SCAN can give a metal moments that are too large, or that the real one lacks, and can choose the wrong order."], "caution": "Some of these results are doubtful; see the notes after them.", "structure": {"cell": {"a": 5.027, "b": 8.701, "c": 4.977, "beta": 109.99}, "sites": [["Li", "2a", 0, 0, 0], ["Li", "4g", 0, 0.3212, 0], ["Li", "4h", 0, 0.1678, 0.5], ["Ir", "2d", 0, 0.5, 0.5], ["O", "4i", 0.2709, 0, 0.732], ["O", "8j", 0.234, 0.345, 0.7373]], "relaxed_in": "r²SCAN", "starting_structure": "a calculated one from the Alexandria database"}, "values": {"sites": {"Li1": {"Vzz_1e21_V_per_m2": 0.11, "asymmetry": 0.57, "isotope": "7Li", "quadrupole_coupling_size_MHz": 0.105, "highest_NQR_line_MHz": 0.055}, "Li2": {"Vzz_1e21_V_per_m2": -0.05, "asymmetry": 0.44, "isotope": "7Li", "quadrupole_coupling_size_MHz": 0.052, "highest_NQR_line_MHz": 0.027}, "Li3": {"Vzz_1e21_V_per_m2": -0.02}, "Ir": {"Vzz_1e21_V_per_m2": 5.1, "asymmetry": 0.18, "Vzz_axis": "at 54° to its shortest bond (to O)", "isotope": "191Ir", "quadrupole_coupling_size_MHz": 101, "highest_NQR_line_MHz": 50.6}, "O1": {"Vzz_1e21_V_per_m2": 5.23, "asymmetry": 0.52, "isotope": "17O", "quadrupole_coupling_size_MHz": 3.23, "highest_NQR_line_MHz": 0.926}, "O2": {"Vzz_1e21_V_per_m2": 6.77, "asymmetry": 0.27, "isotope": "17O", "quadrupole_coupling_size_MHz": 4.19, "highest_NQR_line_MHz": 1.24}}}, "ground_state": {"method": "r²SCAN", "program": "dft", "energy_above_hull_meV_per_atom": 0, "magnetic_order": "ferromagnetic"}, "notes_on_the_results": {"notes": ["By Löwdin's projections in the DFT code, Ir's d orbitals hold 6.48 electrons, and dxy + dx²−y² − (dxz + dyz)/2 − dz² is +0.05, with z along the axis of Vzz. These counts move charge from anions to cations, so they compare only between sites with like neighbours, and to about 0.03 electron. A positive imbalance makes Vzz more positive, but uneven p orbitals, which aren't counted, often outweigh it.", "The gradient at Ir is less sure than the known error says.", "At Li1, Li2, Li3, O1 and O2, a coarser mesh of k-points may change the gradient by up to a quarter, or by 0.04 × 10²¹ V/m² where it is small.", "At Li3 the asymmetry comes out as 0.06, and 7Li's coupling and highest NQR line as 0.023 and 0.012 MHz. Only Vzz is given as a value, and it shows only that the gradient is near zero, since in a metal so small a one may be mostly the k-mesh's noise."]}, "run_times": {"this_property": ["r²SCAN single point with electric field gradients (12 atoms, 13×13×13 k-mesh, spin-polarised): 68 s on 16 vCPUs (Intel Xeon).", "r²SCAN single point with electric field gradients on a coarser k-mesh as a check (12 atoms, 10×10×10 k-mesh, spin-polarised): 47 s on 4 vCPUs (Intel Xeon).", "r²SCAN single point (12 atoms, 1,280 k-points, spin-polarised): 58 s on 16 vCPUs (Intel Xeon).", "Together these used 37 vCPU-minutes."]}}